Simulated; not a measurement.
{"formula": "Zr2ON2", "space_group": "I4/mmm", "property": "relaxed structure and formation energy", "method": {"name": "r²SCAN", "program": "dft", "known_error": "On compounds other than oxides and halides in our tests, it missed measured formation enthalpies by 0.06 eV per atom and volumes by 1.6% on average. Its competing phases and elements may have used any of our builds. Put on one zero, their energies agreed within 0.13 meV per atom in nine of ten, but about one magnetic run in fifty ended in another state."}, "notes": ["A learned potential took the relaxation's first steps, and DFT finished it. No distortion of lower symmetry was looked for, except any that an order of spins or orbitals brings, so the crystal may be unstable against one.", "The hull is built from a list of measured and predicted phases of these elements, in the same method. Most of those were relaxed by a learned potential and then loosely by DFT, which in a few left the potential's cell as it was.", "In our tests the cohesive energies of 22 transition metals missed by 0.4 eV per atom on average, and a compound carries its elements' errors in proportion.", "The formation energy is relative to ω-Zr (lower in r²SCAN than its usual form), O₂ molecules and N₂ molecules.", "The gap in r²SCAN is typically 20 to 30% too narrow, by our tests."], "values": {"formation_energy_eV_per_atom": -2.352, "energy_above_hull_meV_per_atom": 53, "cohesive_energy_eV_per_atom": 7.11, "band_gap_eV": 2.04, "gap_is_direct": false, "least_direct_gap_eV": 2.39, "density_g_per_cm3": 4.23, "volume_Å3_per_atom": 17.8, "magnetic_order": "none", "dimensions_of_bonding": 3, "is_polar": false, "nearest_neighbours_Å": {"Zr–O": 1.96, "Zr–N": 2.16}, "neighbours": {"Zr": "1 O at 1.96 Å and 4 N at 2.16 Å [ZrON₄ square pyramid]", "O": "2 Zr at 1.96 Å (180° apart)", "N": "4 Zr at 2.16 Å"}, "shortest_distances_of_other_pairs_Å": {"Zr–Zr": 3.26}, "lowest_mixture_of_other_formulas": [{"formula": "Zr3O3N2", "space_group": "Cm", "share_of_atoms": 0.533, "formation_energy_eV_per_atom": -2.903, "structure_is_from": "the Materials Project"}, {"formula": "Zr3N4", "space_group": "Pnma", "share_of_atoms": 0.467, "formation_energy_eV_per_atom": -1.806, "structure_is_from": "the Materials Project"}], "energy_above_that_mixture_meV_per_atom": 39}, "structure": {"cell": {"a": 4.013, "c": 11.053}, "sites": [["Zr", "4e", 0, 0, 0.1776], ["O", "2a", 0, 0, 0], ["N", "4d", 0, 0.5, 0.25]], "relaxed_in": "r²SCAN", "before_relaxation": {"source": "a calculated one from the Open Quantum Materials Database", "space_group": "C2/m", "cell": {"a": 5.661, "b": 5.672, "c": 6.042, "beta": 113.39}, "sites": [["Zr", "4i", 0.1848, 0, 0.354], ["O", "2a", 0, 0, 0], ["N", "4h", 0, 0.2504, 0.5]]}}, "notes_on_the_results": {"notes": ["The crystal's relaxation began in space group C2/m with 5 atoms in the primitive cell, and ended within 0.03 Å of the higher symmetry of space group I4/mmm.", "Through its 1 O and 4 N, Zr shares edges with 4 Zr, and corners with 5 Zr (Zr–O/N–Zr 136 to 180°).", "The crystal lies 53 meV per atom above another structure of this formula, one from the Materials Project in space group P1. That structure has a formation energy of −2.404 eV per atom and 13.1 Å³ per atom, and is listed with 40 atoms in its primitive cell. On its own mesh of k-points, that structure's gap is 2.1 eV in r²SCAN.", "No moments survive from a start with parallel spins.", "The band gap is indirect, from a point near k = (0.22, 0.22, 0) to Γ. The least direct gap lies at Γ. Here k is in the reciprocal axes of the conventional cell."]}, "run_times": {"relaxation_and_ground_state": ["The learned potential PET-MAD, first guess at the structure, which DFT may not use (5 atoms): 21 s on 4 vCPUs (AMD EPYC).", "r²SCAN single point, 2 runs (5 atoms): 7 s (96 k-points, spin-polarised) and 7 s (512 k-points) on 4 vCPUs (AMD EPYC).", "r²SCAN relaxation (5 atoms, 96 k-points, 7 steps): 9 s on 4 vCPUs (AMD EPYC).", "r²SCAN single point with band energies, 2 runs (5 atoms, 100 k-points): 6 s (bands at 65 k-points) and 6 s (bands at 39 k-points) on 4 vCPUs (AMD EPYC).", "Together these used 3.7 vCPU-minutes."]}}